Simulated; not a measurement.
{"formula": "Ba2V3O9", "space_group": "P2_1", "property": "barrier to an ion's migration", "of": {"ion": "Ba", "charge": 2, "mechanism": "vacancy", "path": "the easiest"}, "method": {"name": "r²SCAN+U (U = 1 eV on V) in a supercell, on paths from nudged elastic bands in the learned potential PET-OMat", "program": "The DFT code, with UPET 0.3.1 and ASE 3.30 for the paths", "known_error": "For doubly charged ions in magnets we have compared only two barriers with measurements, and r²SCAN+U was within the measured range for Co in CoO, and 0.4 eV above it for Ni in NiO, where half of that came from a saddle that ended in a higher electronic state."}, "notes": ["The barrier is the least energy, above the lowest form of one isolated vacancy, at which the hops that were found join into an endless path. The energy to make the vacancy, its binding to other defects, and zero-point motion are left out.", "The supercell has 56 atoms and repeats every 9.6 Å, with the crystal's lattice held. The vacancy is made by removing Ba²⁺, against a uniform background charge, so no polaron goes with it.", "The potential's own figures come from structures that the learned potential PET-OMat relaxed and DFT didn't. The potential was trained on PBE, and has no notion of charge.", "Within one search, any second potential only recalculates the energies, with no atom moved, and its figures aren't given here.", "An element's sites are numbered in the order in which the structure lists them.", "The search follows a limited number of forms and hops, and can miss a lower path.", "Fixed settings of the search for hops, unless a run says otherwise: BFGS relaxes the defect's forms to 0.015 eV/Å or for 150 steps, whichever comes first. Each hop is first relaxed halfway along, in up to 5 of the roomiest ways past the atoms in between. Only hops that may bear on a barrier, and a few more, get a band, by one of those ways. Another way gets one only if its middle lies below that band's top, so a lower way can be missed. A band starts with 5 to 9 images between its ends, and has springs of 1 eV/Å² and the improved tangent. FIRE moves it to 0.3 eV/Å or for 25 steps, and then, with its top image climbing and looser limits for the others, to 0.04 eV/Å or for 80 steps. A band that passes a resting place is split there. A top image that hasn't settled is then moved on its own, by BFGS. A hop is given up if its ends relax to other places, if over 0.12 eV/Å is left on its top image, or if an atom jumps over 2.2 Å between images. In a larger cell BFGS relaxes each form and saddle to 0.01 eV/Å or for 110 steps, with a saddle kept from moving along its unstable mode, or along its band if none is found. It counts as lost there if its fastest atom's distance to one of its 4 nearest neighbours changes by over 0.3 Å. Any band still running 120 minutes into the search is stopped, and so is any relaxation at 180 minutes.", "Fixed settings of the denser bands in PET-OMat: up to 12 hops that still have no saddle, and may decide the easiest path or the barrier that was asked for, get such bands from two starts, and keep the lower. Those have 7 to 35 images between their ends, whatever number the run has set, and springs of 5 eV/Å². FIRE moves them whole for up to 250 steps, and only then do their top images climb, by BFGS. They are given up 220 minutes into the search, and in this potential the search's other two limits on time are 180 minutes longer than usual.", "Fixed settings of DFT's correction of a hop: it takes up to 10 quasi-Newton steps, which start from the potential's force constants and move no atom over 0.2 Å. They end once the next is predicted to change the energy by under 0.02 eV, or 0.06 after the last that is allowed, and that change is added. A saddle whose first forces reach 0.15 eV/Å (rms) is also tested by a step off it, if any step is left.", "The remaining notes are on the crystal's structure and ground state.", "r²SCAN+U can choose the wrong magnetic order, or give one to a crystal that really has none.", "A U can give moments to a compound with one d electron that really has none, as it does the metal SrVO₃, and VO₂, whose ions really pair."], "caution": "Some of these results are doubtful; see the notes after them.", "values": {"barrier_eV": 1.28, "path_crosses_the_crystal": "along b", "hops_calculated_in_DFT": [{"between": "Ba1 and Ba1", "length_Å": 4.29, "saddle_above_the_lowest_form_eV": 1.28}], "energy_above_the_lowest_form_eV": {"Ba1": 0.0, "Ba2": 0.23}, "neighbours_of_the_moving_ion": {"at_the_limiting_saddle": "4 O at 2.50 to 2.65 Å, 3 more O at 3.20 to 3.38 Å and 4 V at 3.41 to 3.92 Å", "nearest_other_atom_there": "O at 3.43 Å", "nearest_O_there_had_they_not_moved": "1.60 to 2.66 Å", "nearest_O_when_it_is_on_its_lattice_site": "9 at 2.64 to 2.99 Å"}, "by_the_learned_potential_alone": {"barrier_without_size_correction_eV": null, "energies_along_the_limiting_hop_without_size_correction_eV": [0.08, 0.22, 0.45, 1.0, 1.39, 1.0, 0.43, 0.16, 0.01], "limiting_hop_bows_by_Å": 0.2}}, "structure": {"cell": {"a": 8.344, "b": 5.884, "c": 9.366, "beta": 114.53}, "sites": [["Ba", "2a", 0.2045, 0, 0.0903], ["Ba", "2a", 0.2039, 0.5315, 0.7326], ["V", "2a", 0.0834, 0.5012, 0.3088], ["V", "2a", 0.4862, 0.5062, 0.183], ["V", "2a", 0.4771, 0.2289, 0.4909], ["O", "2a", 0.0095, 0.7384, 0.2003], ["O", "2a", 0.018, 0.2817, 0.1809], ["O", "2a", 0.0165, 0.9643, 0.5718], ["O", "2a", 0.2771, 0.5128, 0.0491], ["O", "2a", 0.3224, 0.5056, 0.425], ["O", "2a", 0.3397, 0.0113, 0.4253], ["O", "2a", 0.3788, 0.9902, 0.9074], ["O", "2a", 0.4818, 0.7605, 0.7019], ["O", "2a", 0.4738, 0.2537, 0.7018]], "relaxed_in": "r²SCAN+U (U = 1 eV on V)", "starting_structure": "a measured one from the Crystallography Open Database"}, "ground_state": {"method": "r²SCAN+U", "program": "dft", "energy_above_hull_meV_per_atom": 0, "magnetic_order": "antiferromagnetic"}, "notes_on_the_results": {"notes": ["As the potential relaxes it in this supercell, without DFT, the vacancy is lowest at Ba1. It is 0.24 eV higher at Ba2.", "The barrier isn't corrected for the strain between the defect and its periodic copies, which is often worth 0.1 eV. The potential's correction, from a cell of 224 atoms (15.2 Å), wasn't applied, since its energies shift there against each other by up to 0.44 eV, which is more than strain would explain, so the cell's size may matter more than usual. With the larger cell's energies, the potential's own barrier would go from 1.39 to 0.96 eV. No elastic band was run there, and its forms and saddles were only relaxed again, so one of them may have turned into another. By a sum over point charges, the charge's interaction with its copies makes the barrier too high by about 1.3 eV divided by the static permittivity, which wasn't calculated.", "The supercell's net moment is 0.0 μB with the vacancy at rest, and 0.0 at the saddle. Each was started from one pattern of spins, and other states of the spins or orbitals, which weren't searched, could shift the barrier.", "On the potential's vacancy and saddle, r²SCAN+U found forces of 0.93 eV/Å (rms). Relaxing them in r²SCAN+U moved atoms by up to 0.16 Å. That took 3 steps for the vacancy and 3 steps for the saddle.", "Of 9 candidate hops, the potential has a finished band for 8. The search dropped 1 of the 9 beforehand, for lying over about 5 eV halfway or for sliding to another resting place. With no correction for the cell's size, it has the limiting hop's top at 1.39 eV. The lowest hops that this calculation left to the potential are one from Ba1 to Ba2, of 4.34 Å in the bc plane, with its top at 2.09 eV; one from Ba1 to Ba2, of 4.58 Å in the bc plane, at 2.38 eV; one from Ba2 to Ba2, of 5.19 Å, at 2.42 eV.", "Joining hops into one network in all three directions takes 2.84 eV, by a calculation that rests partly on structures which only the potential relaxed.", "The potential's own barrier has no value, since the top of a hop that may decide the barrier changes from 1.39 to 0.96 eV between supercells of 56 and 224 atoms. Taken as they stand, its energies give 1.39 eV in this supercell. PET-OMat learned the oxides and fluorides of V with a Hubbard U. PET-OMat takes no spins as input, and learned mostly from parallel ones.", "The remaining notes are on the crystal's structure and ground state.", "In rougher runs, whose k-points may differ, another magnetic order lies only 2.5 meV per magnetic atom above the one that is given, and has a gap in r²SCAN+U that is about 0.4 eV narrower."]}, "run_times": {"this_property": ["The learned potential PET-OMat, relaxations and nudged elastic bands for a vacancy's hops, then single points of the smaller cell in MACE-MPA-0 (55 atoms, at least 8 paths, minima and saddles relaxed again with 223 atoms): 12 min on 16 vCPUs (AMD EPYC).", "The learned potential PET-OMat, finite-difference Hessian to precondition DFT's steps, 3 runs (55 atoms): 30 to 34 s each on 4 vCPUs (AMD EPYC), summing to 96 s.", "r²SCAN+U single point, 13 runs (55 atoms, 1 k-point, spin-polarised, charged cell): 32 to 49 s each on 4 vCPUs (AMD EPYC), summing to 8.4 min.", "Together these used 3.8 vCPU-hours."]}}